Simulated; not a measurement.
{"formula": "ZrPtSn", "space_group": "F-43m", "property": "infrared spectrum", "method": {"name": "r²SCAN, from the harmonic vibrations at Γ and the Born charges", "program": "dft", "known_error": "In our tests of r²SCAN on 200 measured infrared and Raman lines of 41 crystals, half of the frequencies were within 1.6% and nine in ten within 7%, soft ones worst, but no intensity was compared with a measurement."}, "notes": ["By symmetry, the optical modes are 2T2, seen in both Raman and infrared spectra.", "The lines are at their harmonic, transverse frequencies. Stability away from Γ wasn't calculated. Intensities are areas, averaged over directions and for a mole of the formula as it's written. A relative one has the largest as 100. Only the main shares of the kinetic energy are given.", "The values leave out spin–orbit coupling.", "The remaining notes are on the crystal's structure and ground state.", "In an intermetallic compound, boride, carbide or silicide of a transition metal, the gap in r²SCAN can be too wide as well as too narrow.", "With spin–orbit coupling a gap in r²SCAN is usually too narrow, so it needn't be nearer the real one than the gap without."], "caution": "Some of these results are doubtful; see the notes after them.", "values": {"infrared_active_lines": 2, "strongest_line_cm-1": 191, "its_intensity_km_per_mol": 257, "total_intensity_km_per_mol": 498, "highest_polar_longitudinal_frequency_cm-1": 206, "lines": [{"frequency_cm-1": 165, "symmetry": "T2", "relative_intensity": 94, "raman_active": true, "kinetic_energy": "Sn 60%, Pt 39%"}, {"frequency_cm-1": 191, "symmetry": "T2", "relative_intensity": 100, "raman_active": true, "kinetic_energy": "Zr 77%"}]}, "structure": {"cell": {"a": 6.378}, "sites": [["Zr", "4a", 0, 0, 0], ["Pt", "4c", 0.25, 0.25, 0.25], ["Sn", "4b", 0.5, 0.5, 0.5]], "relaxed_in": "r²SCAN", "starting_structure": "a calculated one from the Materials Project"}, "ground_state": {"method": "r²SCAN", "program": "dft", "energy_above_hull_meV_per_atom": 0, "magnetic_order": "none"}, "notes_on_the_results": {"notes": ["The second strongest line, at 165 cm⁻¹, is 94% as strong as the strongest, so a small error could make them change places.", "The Born charges, as means over directions and each element's atoms, are 2.58 for Zr, −3.98 for Pt and 1.40 for Sn. A flat surface's strongest phonon polariton, at which the permittivity is −1, lies at 205 cm⁻¹."]}, "run_times": {"this_property": ["r²SCAN DFPT Γ-point phonons, permittivity and Born charges with their ground state (3 atoms, 6×6×6 k-mesh, further k-points of its own for the field's response): 18 s on 4 vCPUs (AMD EPYC)."]}}